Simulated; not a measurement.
{"formula": "Zr2FeGe2", "space_group": "P4/mbm", "property": "Bader charges", "method": {"name": "r²SCAN, with Bader's analysis of the density", "program": "our DFT code", "known_error": "In our tests on over 100 crystals, our DFT code's and VASP's mean charges of an element differed by 0.01 e in the median, and by about 0.3 e at most, in perchlorates, where our DFT code's match a calculation with all the electrons."}, "notes": ["A Bader charge is not an oxidation state: in a salt it's usually smaller, and in an alloy it also counts how the atoms share the space.", "Our own script averages the atoms' charges, and gives any maximum of the density on a bond between two like atoms of a non-metal or metalloid to those atoms.", "Electrons between the atoms, as in an electride, count as an atom's unless the density has a maximum there.", "The remaining notes are on the crystal's structure and ground state.", "r²SCAN puts the magnetic metals Cr, Fe and Co too low in energy beside many of their compounds, so one that has been made can seem unstable, most of all where that element is among its competing phases.", "r²SCAN can give a metal moments that are too large, or that the real one lacks, and can choose the wrong order."], "values": {"mean_charges_e": {"Zr": 1.4, "Fe": -0.14, "Ge": -1.33}, "mean_basin_volumes_Å3": {"Zr": 15.1, "Fe": 16.4, "Ge": 20.3}}, "structure": {"cell": {"a": 6.64, "c": 3.953}, "sites": [["Zr", "4g", 0.1746, 0.6746, 0], ["Fe", "2b", 0, 0, 0.5], ["Ge", "4h", 0.3675, 0.8675, 0.5]], "relaxed_in": "r²SCAN", "starting_structure": "a calculated one from the Alexandria database"}, "ground_state": {"method": "r²SCAN", "program": "our DFT code", "energy_above_hull_meV_per_atom": 70, "magnetic_order": "antiferromagnetic"}, "notes_on_the_results": {"notes": ["The remaining notes are on the crystal's structure and ground state.", "Another structure of this formula, one from Alexandria in space group C2/m, lies 33 meV per atom below the crystal."]}, "run_times": {"this_property": ["Our DFT code, r²SCAN single point with Bader charges (10 atoms, 504 k-points, spin-polarised): 42 s on 16 vCPUs (Intel Xeon)."]}}